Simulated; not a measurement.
{"formula": "Os2Si3", "space_group": "Pbcn", "property": "relaxed structure and ground state", "method": {"name": "vdW-DF3-opt2", "program": "VASP 6.6.1", "in_general": "The crystal is relaxed with density functional theory in VASP, a plane-wave PAW code, using vdW-DF3-opt2, a nonlocal van der Waals functional, with spin. DFT starts from a learned potential's guess (PET-MAD or PET-OMat) where that lies near the starting structure, and from the starting structure too where the guess goes far. A few collinear magnetic orders are tried wherever a moment survives, and the relaxation keeps the starting symmetry unless such an order lowers it. All this is at 0 K, for perfectly ordered crystals, without zero-point energy, spin–orbit coupling or a Hubbard U. VASP gives the energies, forces and stresses, and our own optimiser moves the atoms and the cell, with the stress corrected for the finite cutoff."}, "structure": {"cell": {"a": 11.204, "b": 9.001, "c": 5.61}, "sites": [["Os", "4c", 0, 0.0378, 0.25], ["Os", "4c", 0, 0.576, 0.25], ["Os", "8d", 0.2451, 0.1867, 0.2373], ["Si", "8d", 0.0738, 0.2059, 0.9448], ["Si", "8d", 0.13, 0.3926, 0.3959], ["Si", "8d", 0.1815, 0.0636, 0.5904]], "relaxed_in": "vdW-DF3-opt2", "starting_structure": "a calculated one from the Materials Project", "before_relaxation": {"space_group": "Pbcn", "cell": {"a": 11.195, "b": 8.966, "c": 5.598}, "sites": [["Os", "4c", 0, 0.0371, 0.25], ["Os", "4c", 0, 0.577, 0.25], ["Os", "8d", 0.2448, 0.1872, 0.2374], ["Si", "8d", 0.0745, 0.2043, 0.9418], ["Si", "8d", 0.1312, 0.3951, 0.397], ["Si", "8d", 0.1809, 0.0633, 0.5894]]}}, "values": {"volume_Å3_per_atom": 14.14, "density_g_per_cm3": 10.91, "formation_energy_eV_per_atom": -0.419, "band_gap_eV": 0.82, "least_direct_gap_eV": 0.82, "magnetic_order": "none"}, "notes_on_the_results": {"notes": ["Relaxed Os₂Si₃: space group Pbcn, 40 atoms in the primitive cell, 14.14 Å³ per atom, 10.91 g/cm³", "Neighbours: Os1 has 8 Si at 2.40 to 2.80 Å and 4 Os (2 at 2.89 and 2 at 3.06 Å). Os2 has 6 Si (2 at 2.35, 2 at 2.39 and 2 at 2.48 Å) and 4 Os (2 at 3.03 and 2 at 3.12 Å). Os3 has 7 Si at 2.38 to 2.53 Å and 4 Os (3 at 3.03 and 1 at 3.06 Å). Si1 has 5 Os at 2.39 to 2.59 Å and 3 Si (1 at 2.65, 1 at 2.74 and 1 at 2.83 Å). Si2 has 4 Os (1 at 2.35, 1 at 2.43 and 2 at 2.48 Å) and 2 Si at 2.75 and 2.83 Å. Si3 has 5 Os at 2.38 to 2.80 Å and 4 Si (1 at 2.65, 1 at 2.75 and 2 at 2.83 Å).", "Formation energy: −0.419 eV per atom, from hcp Os (space group P6_3/mmc) and Si (space group Fd-3m).", "Magnetism: no moments survive from a start with parallel spins.", "Band gap (vdW-DF3-opt2): 0.82 eV, direct, at Γ."]}, "run_times": {"this_calculation": ["The learned potential PET-MAD, first guess at the structure, which DFT may not use (40 atoms): 28 s on 4 vCPUs (AMD EPYC).", "VASP, vdW-DF3-opt2 single point, 3 runs (40 atoms): from 3.0 min (8 k-points, spin-polarised, light settings) to 5.5 min (64 k-points) on 32 vCPUs, summing to 13 min.", "The learned potential PET-OMat, finite-difference Hessian to precondition DFT's relaxation (40 atoms): 13 s on 4 vCPUs (Intel Xeon).", "VASP, vdW-DF3-opt2 relaxation (40 atoms, 16 k-points, 4 steps): 8.2 min on 32 vCPUs (AMD EPYC).", "VASP, vdW-DF3-opt2 single point with band energies (40 atoms, 54 k-points, bands at 84 k-points): 12 min on 32 vCPUs (Intel Xeon).", "Together these used 17 vCPU-hours."]}}